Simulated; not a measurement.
{"formula": "Y2RhPd", "space_group": "Pmc2_1", "property": "orbital make-up of the electronic states", "method": {"name": "r²SCAN, with Löwdin's projections of the states", "program": "our DFT code", "known_error": "In our tests on 61 crystals, our DFT code and VASP agreed within 0.05 eV on a centre and 1 point on a share nine times in ten, but another choice of orbitals often changes a share by 10 to 60% of itself, and typically moves a centre by 0.1 eV, or by 0.3 for an early metal's d and 0.7 for a metal's p."}, "notes": ["Our DFT code projects the states on free atoms' orbitals, made orthogonal by Löwdin's method, and our own script averages over energy, so counts and shares are approximate.", "A shell's centre is the mean energy of the middle 80% of its filled states, over all its element's atoms, and its marks are the means around their 10% and 90% points. Its count includes its share of the bonds, so a formally empty shell has one too.", "Energies are from the Fermi level, and states are counted down to −12 eV, or −17 for Y 4d. A shell may have gaps between its marks, so its centre is a mean and needn't be a level. Weight in a distant band can pull a mark far out, and the centre too.", "Densities of states are of both spins, and are converged to about 5%, except beside narrow peaks and in dips. Those at the Fermi level are averaged over about 0.1 eV, so beside a steep edge they take in its tail.", "The rest of the states lies in shells that aren't named, such as most elements' outer s, or in no orbital, as between the atoms. Most metals' empty p shells aren't projected on, so their neighbours' counts and shares take in part of that weight.", "The d shell of Y is wide enough to take in part of the neighbours' states, so its weight in the filled states and at the Fermi level can be too high."], "caution": "The crystal's structure or ground state is in some doubt; see the notes after the results.", "values": {"filled_shells": {"Y 4d": {"electrons_per_atom": 1.9, "centre_eV": -2.3, "lower_mark_eV": -4.0, "upper_mark_eV": -0.4}, "Rh 4d": {"electrons_per_atom": 8.5, "centre_eV": -2.18, "lower_mark_eV": -3.6, "upper_mark_eV": -1.3}, "Pd 4d": {"electrons_per_atom": 9.3, "centre_eV": -3.49, "lower_mark_eV": -4.1, "upper_mark_eV": -2.1}}, "states_at_the_fermi_level_per_eV_per_atom": 0.58, "mean_states_per_eV_per_atom_in_ranges_from_the_fermi_level": {"−1.5 to 0 eV": 0.57, "−0.3 to 0 eV": 0.47, "0 to 0.3 eV": 0.59, "0 to 1.5 eV": 0.78}, "shares_at_the_fermi_level_percent": {"Y 4d": 58, "Rh 4d": 13, "Pd 4d": 4, "the rest": 25}, "states_at_the_fermi_level_per_eV_per_atom_of_its_element": {"Y 4d": 0.67, "Rh 4d": 0.29, "Pd 4d": 0.095}}, "structure": {"cell": {"a": 4.401, "b": 5.593, "c": 7.033}, "sites": [["Y", "2a", 0, 0.1141, 0], ["Y", "2b", 0.5, 0.3942, 0.3616], ["Rh", "2a", 0, 0.4124, 0.6355], ["Pd", "2b", 0.5, 0.1012, 0.7192]], "relaxed_in": "r²SCAN", "starting_structure": "a calculated one from the Open Quantum Materials Database"}, "ground_state": {"method": "r²SCAN", "program": "our DFT code", "energy_above_hull_meV_per_atom": 20, "magnetic_order": "none"}, "notes_on_the_results": {"notes": ["Within 1.5 eV of the Fermi level the density of states, per eV and atom and averaged over about 0.1 eV, is highest (1.33) at the lower end of that range. Within 1.5 eV of the Fermi level it is lowest (0.24) at −0.60 eV.", "The remaining notes are on the crystal's structure and ground state.", "Another structure of this formula, one from Alexandria in space group P4/mmm, lies 6 meV per atom below the crystal."]}, "run_times": {"this_property": ["Our DFT code, r²SCAN single point with density of states (8 atoms, 280 k-points, 1,800-point k-mesh for the density of states): 56 s on 16 vCPUs (Intel Xeon)."]}}